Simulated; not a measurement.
{"molecule": "SnH3Cl", "what": "The cross section and rate for the ionisation of chlorotrihydridotin by electrons, with its polarisability, in the gas", "formula": "H3ClSn", "about": "Each species is calculated as one molecule in vacuum, in its lowest form found. Molecules are chosen to fill series, and some have never been made.", "series": ["The ions of MH3Cl, in the gas", "The ions of SnClX3, in the gas", "The ions of SnH3X, in the gas", "The ions of SnHₙCl, in the gas", "The ions of SnH₄₋ₙClₙ, in the gas"], "method": {"structure": "The lowest form found of the neutral, a singlet, from starts that the learned potential OrbMol-v2 proposed. It was relaxed in ωB97X-D3(BJ), in PySCF.", "cross_section": "The binary-encounter-Bethe (BEB) model of Kim and Rudd (Phys. Rev. A 50, 3954), a formula with no fitted constant, on the binding and kinetic energies of Hartree–Fock orbitals from PySCF 2.15.1. Those are in def2-TZVP. The level with the largest share (94%) of the orbital that ωB97X-D3(BJ)'s ion lacks is moved to ωB97M-V's vertical ionisation energy, as is any that lies above that, and the others keep Hartree–Fock's energies, which are often too deep. The rates depend strongly on those levels, so they're rougher than the peak. It's the total over all the ions that a collision gives, but leaves out excitation followed by autoionisation. Orbitals of like energies are listed together. Atoms beyond Ne have that basis uncontracted, and SBKJC core potentials, after Huo and Kim (Chem. Phys. Lett. 319, 576). Ionisation from those cores is left out.", "on_G₀W₀'s_levels": "The same sum, on ωB97X-D3(BJ)'s orbitals in that basis, with their binding energies from PySCF's G₀W₀ (density-fitted, by analytic continuation), and with no level moved. Each estimates a band of the photoelectron spectrum, without spin–orbit coupling, though beyond about 20 eV a real band often breaks up into satellites. Levels that DFT puts deeper than 40 eV only keep DFT's energies, and are marked so. A level's make-up is Löwdin's, in the free atoms' orbitals.", "dipole_and_polarisability": "ωB97M-V without its VV10 term, in PySCF, with all electrons in x2c-TZVPPall and diffuse functions. The polarisability is the electronic part alone, from the dipole in small static fields."}, "checks_against_measurements": ["On 13 measured peak cross sections of main-group molecules (etchants, CO2 and halides of Si, Ga, Ge and Sn), BEB on Hartree–Fock's levels is off by a mean of 1.54 Å² (20.6%), and it misses the limits that were set beforehand (20% in values, 50% in their differences, and 85% of those with the right sign). Its mean signed error is -9.8%, and its largest is 3.71 Å². Its differences between related molecules are 38% off, and 10 of the 11 that are clearly not zero have the right sign. On those 13, BEB on G₀W₀'s levels is off by 22.7%, and misses the limits too. On 7 more (alcohols, oxides of nitrogen and C2H2), which are too few to judge, the two are off by 12.5% and 20.6%, or 16.1% and 19.5% with a rough value for SiMe4.", "The rates, and the cross sections away from the peak, aren't checked.", "On 240 measured photoelectron bands up to 20 eV, of 50 small closed-shell molecules with no metal (matched in order), G₀W₀ is off by a mean of 0.24 eV (1.6%) and at most 1.0 eV, which passes the limit of 3% that was set beforehand. On 58 measured first bands of closed shells, many with heavy atoms, G₀W₀ is off by a mean of 0.15 eV (1.3%) and at most 0.5 eV, which passes the limit of 3% that was set beforehand. Radicals' aren't checked.", "On 16 measured polarisabilities (of hydrides, halides, three metallocenes and OsO4), ωB97M-V is off by a mean of 0.31 Å³ (3.6%), which passes the limit of 6% that was set beforehand, as do its trends. It had no case like this one, so this counts as unchecked."], "vertical_ionisation_energy_eV": {"ωB97M-V": 11.09, "PBE0-D3(BJ)": 10.85, "r²SCAN-D4": 10.73, "B2GP-PLYP-D3(BJ)": 11.09, "CCSD(T)": 11.14}, "Hartree–Fock_orbitals_[binding_eV,kinetic_eV,electrons]": [[11.9, 20.5, 4, "moved to the ionisation energy"], [13.3, 20.1, 2], [13.4, 14.4, 4], [18.8, 9.8, 2], [28.9, 14.0, 2]], "BEB_cross_section_Å²": {"12 eV": 0.236, "15 eV": 1.45, "20 eV": 3.71, "30 eV": 6.52, "50 eV": 8.32, "70 eV": 8.41, "100 eV": 7.83, "200 eV": 5.81, "500 eV": 3.23, "1000 eV": 1.91}, "its_peak": {"eV": 62, "Å²": 8.46}, "BEB_rate_coefficient_for_Maxwellian_electrons_m³_per_s": {"kT = 2 eV": {"value": 1.9e-16, "with_the_methods'_highest_and_lowest_ionisation_energies": [1.9e-16, 2.3e-16]}, "kT = 3 eV": {"value": 1.8e-15, "with_the_methods'_highest_and_lowest_ionisation_energies": [1.8e-15, 2e-15]}, "kT = 5 eV": {"value": 1.3e-14, "with_the_methods'_highest_and_lowest_ionisation_energies": [1.3e-14, 1.4e-14]}, "kT = 10 eV": {"value": 6.5e-14, "with_the_methods'_highest_and_lowest_ionisation_energies": [6.5e-14, 6.8e-14]}}, "on_G₀W₀'s_levels": {"G₀W₀_levels_[binding_eV,kinetic_eV,electrons,make-up]": [[11.4, 21.3, 4, "76% Cl 3p, 20% H 1s"], [12.8, 20.2, 2, "72% Cl 3p"], [12.9, 13.8, 4, "43% H 1s, 33% Sn 5p"], [17.7, 9.8, 2, "48% Sn 5s, 36% H 1s"], [24.6, 14.0, 2, "87% Cl 3s"]], "BEB_cross_section_Å²": {"12 eV": 0.146, "15 eV": 1.5, "20 eV": 3.88, "30 eV": 6.83, "50 eV": 8.67, "70 eV": 8.74, "100 eV": 8.12, "200 eV": 6.01, "500 eV": 3.33, "1000 eV": 1.97}, "its_peak": {"eV": 60, "Å²": 8.81}, "BEB_rate_coefficient_for_Maxwellian_electrons_m³_per_s": {"kT = 2 eV": 1.9e-16, "kT = 3 eV": 1.8e-15, "kT = 5 eV": 1.3e-14, "kT = 10 eV": 6.8e-14}, "agreement": "Its first level, at 11.38 eV, is 2% above ωB97M-V's vertical ionisation energy without its spin–orbit shift. Its peak is 4% above that on Hartree–Fock's levels, and its rate at kT = 3 eV is 1% above theirs."}, "in_ωB97M-V": {"dipole_moment_D": 2.48, "mean_polarisability_Å³": 8.15}, "atoms_in_ωB97X-D3(BJ)_Å": "Sn 0.000 0.000 0.000; H 1.176 -0.946 -0.770; H 0.432 1.636 0.084; H -0.461 -0.631 1.503; Cl -1.892 -0.093 -1.348", "run_times": ["ωB97X-D3(BJ) relaxations of a neutral species, with its vibrations, and its single points in four functionals and with spin–orbit coupling, and its ions at that structure, its Hartree–Fock orbitals and its dipole in small fields, in PySCF (5 atoms): 123 s on 4 vCPUs (AMD EPYC).", "ωB97X-D3(BJ) single points of a neutral and its cation, with the neutral's Hartree–Fock orbitals and G0W0 levels, in PySCF (5 atoms): 24 s on 4 vCPUs (Intel Xeon)."]}